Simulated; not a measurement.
{"formula": "Pr2Ni7", "space_group": "R-3m", "property": "relaxed structure and formation energy", "method": {"name": "r²SCAN", "program": "our DFT code", "known_error": "On magnetic metals in our tests, it missed measured formation enthalpies by 0.08 eV per atom and volumes by 2% on average. Its competing phases and elements may have used any of our builds. Put on one zero, their energies agreed within 0.13 meV per atom in nine of ten, but about one magnetic run in fifty ended in another state."}, "notes": ["A learned potential took the relaxation's first steps, and DFT finished it. No distortion of lower symmetry was looked for, except any that an order of spins or orbitals brings, so the crystal may be unstable against one.", "The hull is built from a list of measured and predicted phases of these elements, in the same method. Most of those were relaxed by a learned potential and then loosely by DFT, which in a few left the potential's cell as it was.", "The states at the Fermi level are averaged over about 0.1 eV.", "A label such as Pr1 counts that element's sites, in the structure's order.", "The formation energy is relative to double hcp Pr and ferromagnetic fcc Ni.", "Pr is calculated as trivalent, with its 4f electrons held in the core, so their moment and levels are left out. Its PAW file is pslibrary's, regenerated with an added f projector that was set by agreement with VASP.", "Holding 4f in the core leaves false steps in formation energy from one lanthanide to the next. The energy above the hull mostly cancels these steps. A frozen 4f shell overstates the lanthanides' contraction.", "r²SCAN can give a metal moments that are too large, or that the real one lacks, and can choose the wrong order."], "caution": "Some of these results are doubtful; see the notes after them.", "structure": {"cell": {"a": 4.992, "c": 36.507}, "sites": [["Pr", "6c", 0, 0, 0.3533], ["Pr", "6c", 0, 0, 0.4495], ["Ni", "3a", 0, 0, 0], ["Ni", "6c", 0, 0, 0.1128], ["Ni", "6c", 0, 0, 0.2211], ["Ni", "9d", 0.5, 0, 0.5], ["Ni", "18h", 0.1659, 0.8341, 0.9412]], "relaxed_in": "r²SCAN", "before_relaxation": {"source": "a calculated one from the Materials Project", "space_group": "R-3m", "cell": {"a": 4.998, "c": 36.808}, "sites": [["Pr", "6c", 0, 0, 0.3527], ["Pr", "6c", 0, 0, 0.4491], ["Ni", "3a", 0, 0, 0], ["Ni", "6c", 0, 0, 0.1121], ["Ni", "6c", 0, 0, 0.2217], ["Ni", "9d", 0.5, 0, 0.5], ["Ni", "18h", 0.1662, 0.8338, 0.9419]]}}, "values": {"formation_energy_eV_per_atom": -0.232, "energy_above_hull_meV_per_atom": 0, "band_gap_eV": 0.0, "states_at_fermi_level_per_eV_per_atom": 0.75, "unenhanced_sommerfeld_coefficient_mJ_per_K2_per_mol_of_atoms": 1.78, "density_g_per_cm3": 8.76, "volume_Å3_per_atom": 14.59, "magnetic_order_without_4f_moments": "ferromagnetic", "kind_of_order_is_decided_in_this_method": false, "net_moment_without_4f_moments_μB_per_formula_unit": 1.63, "dimensions_of_bonding": 3, "is_polar": false, "nearest_neighbours_Å": {"Ni–Ni": 2.43, "Pr–Ni": 2.87}, "neighbours": {"Pr1": "12 Ni (6 at 2.87, 3 at 2.97 and 3 at 3.22 Å) and 4 Pr (3 at 3.23 and 1 at 3.51 Å)", "Pr2": "18 Ni at 2.88 to 3.26 Å and 2 Pr at 3.51 and 3.69 Å", "Ni1": "6 Ni at 2.58 Å and 6 Pr at 2.97 Å [icosahedron]", "Ni2 and Ni3": "9 Ni (6 at 2.43 to 2.46 and 3 at 2.88 Å) and 3 Pr at 2.88 to 2.89 Å", "Ni4": "8 Ni (2 at 2.44, 2 at 2.46 and 4 at 2.50 Å) and 4 Pr at 3.10 Å [icosahedron]", "Ni5": "7 Ni at 2.43 to 2.58 Å and 5 Pr (2 at 2.87, 1 at 3.22 and 2 at 3.26 Å) [icosahedron]"}, "lowest_mixture_of_other_formulas": [{"formula": "Pr5Ni19", "space_group": "R-3m", "share_of_atoms": 0.889, "formation_energy_eV_per_atom": -0.229, "structure_is_from": "the Materials Project"}, {"formula": "PrNi2", "space_group": "P6/mmm", "share_of_atoms": 0.111, "formation_energy_eV_per_atom": -0.248, "structure_is_from": "Alexandria"}], "energy_above_that_mixture_meV_per_atom": 0}, "notes_on_the_results": {"notes": ["Another structure of this formula, one from the Materials Project in space group P6_3/mmc, lies 1 meV per atom above the crystal, which counts as a tie, and has nearly the same volume.", "The relaxed crystal is itself among the listed phases, one from the Materials Project, and the Materials Project or the COD lists a sample in its space group.", "The magnetic order is undecided, since the lowest states are too close to rank with confidence."]}, "run_times": {"relaxation_and_ground_state": ["The learned potential PET-OMat, first guess at the structure, which DFT may not use (18 atoms): 6 s on 4 vCPUs (AMD EPYC).", "Our DFT code, r²SCAN single point, 2 runs (18 atoms): 24 s (242 k-points, light settings) and 26 s (49 k-points, spin-polarised) on 4 vCPUs (AMD EPYC).", "Our DFT code, r²SCAN single point, 80 runs (spin-polarised): from 13 s to 3.8 min (both of those: 18 atoms, 242 k-points, light settings) on 16 vCPUs, summing to 65 min.", "Our DFT code, r²SCAN relaxation (18 atoms, 169 k-points, spin-polarised, 4 steps): 27 s on 16 vCPUs (AMD EPYC).", "Our DFT code, r²SCAN single point (36 atoms, 128 k-points, spin-polarised, light settings): 8.7 min on 16 vCPUs (AMD EPYC).", "Our DFT code, r²SCAN single point with band energies (18 atoms, 400 k-points, bands at 104 k-points, spin-polarised): 51 s on 16 vCPUs (AMD EPYC).", "Together these used 20 vCPU-hours."]}}